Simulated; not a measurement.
{"series": "Permittivity and gap: rock-salt MgO with 2 M for Mg and 1 Mg vacancy in 16 formula units, in the lowest arrangement found, stress-free", "what_changes": "M", "about": "These values are gathered from the members' own records, and the series may have further members that aren't given here. A pair of members is compared in the methods that have both. The methods disagree on it if two put it in opposite orders, each by more than any stated margin, and it's otherwise too close to tell if one is within that margin. Signs are counted likewise. A percentage is null where the mean size is within the margin. Agreement between methods doesn't show that they're right.", "quantities": [{"quantity": "1000 over the mean static permittivity", "methods_and_checks": ["DFT in VASP at 0 K, in small ordered cells, from structures that the learned potential PET-MAD proposed. Each functional has its own relaxations. Of the checks against measurements that bear on such cells, r²SCAN+rVV10 passed 2 and missed 1, as the members' records say. It missed the check of changes with doping and alloying. A doped cell is one arrangement in one shape of cell, either of which can decide the sign of a change. Measured films of about Mg₁₃Be₃O₁₆ have a permittivity of 18 (Lee and others), nearly twice MgO's, which this method misses: r²SCAN+rVV10 gives about 9.6, against MgO's 9.5."], "members": [{"member": "Al", "r²SCAN+rVV10": 70.2, "PBEsol": 65.0, "LDA": 81.3}, {"member": "B", "note": "By formal charges, its ions' shifts give a polarisation in µC/cm² of 32.2 in r²SCAN+rVV10, 32.5 in PBEsol and 32.8 in the LDA.", "r²SCAN+rVV10": 107.0, "PBEsol": 99.5, "LDA": 107.6}, {"member": "Ga", "r²SCAN+rVV10": 89.2, "PBEsol": 81.3, "LDA": 88.9}, {"member": "Sc", "r²SCAN+rVV10": 88.6, "PBEsol": 83.0, "LDA": 88.7}, {"member": "Y", "r²SCAN+rVV10": 76.2, "PBEsol": 72.8, "LDA": 77.6}], "agreement": {"margin": 0.8, "all methods": {"on_each_member's_sign": {"agree": 5, "disagree": 0}, "on_each_pair's_order": {"agree": 8, "disagree": 1, "too_close_to_tell": 1}}, "PBEsol against r²SCAN+rVV10": {"on_each_member's_sign": {"agree": 5, "disagree": 0}, "on_each_pair's_order": {"agree": 9, "disagree": 0, "too_close_to_tell": 1}, "mean_difference": -5.92, "mean_absolute_difference_as_percent_of_the_mean_size": 6.9, "mean_absolute_difference_in_changes_between_members_as_percent_of_their_mean_size": 13.0}, "LDA against r²SCAN+rVV10": {"on_each_member's_sign": {"agree": 5, "disagree": 0}, "on_each_pair's_order": {"agree": 8, "disagree": 1, "too_close_to_tell": 1}, "mean_difference": 2.58, "mean_absolute_difference_as_percent_of_the_mean_size": 3.1, "mean_absolute_difference_in_changes_between_members_as_percent_of_their_mean_size": 27.8}}}, {"quantity": "the permittivity between fields of ±1 MV/cm along the most polarisable axis", "methods_and_checks": ["DFT in VASP at 0 K, in small ordered cells, from structures that the learned potential PET-MAD proposed. Each functional has its own relaxations. For such cells it has no check against measurements. A doped cell is one arrangement in one shape of cell, either of which can decide the sign of a change."], "members": [{"member": "Al", "r²SCAN+rVV10": 22.8, "PBEsol": 24.6, "LDA": 17.7}, {"member": "B", "r²SCAN+rVV10": 11.3, "PBEsol": 12.3, "LDA": 11.2}, {"member": "Ga", "r²SCAN+rVV10": 13.7, "PBEsol": 15.7, "LDA": 13.9}, {"member": "Sc", "r²SCAN+rVV10": 11.7, "PBEsol": 12.4, "LDA": 11.6}, {"member": "Y", "r²SCAN+rVV10": 13.9, "PBEsol": 14.5, "LDA": 13.5}], "agreement": {"margin": 0.5, "all methods": {"on_each_member's_sign": {"agree": 5, "disagree": 0}, "on_each_pair's_order": {"agree": 8, "disagree": 0, "too_close_to_tell": 2}}, "PBEsol against r²SCAN+rVV10": {"on_each_member's_sign": {"agree": 5, "disagree": 0}, "on_each_pair's_order": {"agree": 8, "disagree": 0, "too_close_to_tell": 2}, "mean_difference": 1.22, "mean_absolute_difference_as_percent_of_the_mean_size": 8.3, "mean_absolute_difference_in_changes_between_members_as_percent_of_their_mean_size": 15.5}, "LDA against r²SCAN+rVV10": {"on_each_member's_sign": {"agree": 5, "disagree": 0}, "on_each_pair's_order": {"agree": 8, "disagree": 0, "too_close_to_tell": 2}, "mean_difference": -1.1, "mean_absolute_difference_as_percent_of_the_mean_size": 8.0, "mean_absolute_difference_in_changes_between_members_as_percent_of_their_mean_size": 43.3}}}, {"quantity": "the gap, in eV", "methods_and_checks": ["DFT in VASP at 0 K, in small ordered cells, from structures that the learned potential PET-MAD proposed. Each functional has its own relaxations, but for the hybrids and any G₀W₀, which are on the r²SCAN+rVV10 structures. Of the checks against measurements that bear on such cells, HSE06 passed 1 and missed none, as the members' records say. A doped cell is one arrangement in one shape of cell, either of which can decide the sign of a change."], "members": [{"member": "Al", "r²SCAN+rVV10": 5.81, "PBEsol": 4.74, "LDA": 5.11, "HSE06": 6.75, "dielectric-dependent hybrid": 8.22}, {"member": "B", "r²SCAN+rVV10": 5.12, "PBEsol": 4.17, "LDA": 4.46, "HSE06": 6.15, "dielectric-dependent hybrid": 7.66}, {"member": "Ga", "r²SCAN+rVV10": 4.9, "PBEsol": 3.98, "LDA": 4.3, "HSE06": 5.97, "dielectric-dependent hybrid": 7.25}, {"member": "Sc", "r²SCAN+rVV10": 5.33, "PBEsol": 4.59, "LDA": 4.74, "HSE06": 6.55, "dielectric-dependent hybrid": 7.73}, {"member": "Y", "r²SCAN+rVV10": 5.27, "PBEsol": 4.3, "LDA": 4.61, "HSE06": 6.2, "dielectric-dependent hybrid": 7.37}], "agreement": {"margin": 0.02, "all methods": {"on_each_member's_sign": {"agree": 5, "disagree": 0}, "on_each_pair's_order": {"agree": 9, "disagree": 1}}, "PBEsol against r²SCAN+rVV10": {"on_each_member's_sign": {"agree": 5, "disagree": 0}, "on_each_pair's_order": {"agree": 10, "disagree": 0}, "mean_difference": -0.93, "mean_absolute_difference_as_percent_of_the_mean_size": 17.6, "mean_absolute_difference_in_changes_between_members_as_percent_of_their_mean_size": 35.0}, "LDA against r²SCAN+rVV10": {"on_each_member's_sign": {"agree": 5, "disagree": 0}, "on_each_pair's_order": {"agree": 10, "disagree": 0}, "mean_difference": -0.642, "mean_absolute_difference_as_percent_of_the_mean_size": 12.1, "mean_absolute_difference_in_changes_between_members_as_percent_of_their_mean_size": 13.8}, "HSE06 against r²SCAN+rVV10": {"on_each_member's_sign": {"agree": 5, "disagree": 0}, "on_each_pair's_order": {"agree": 10, "disagree": 0}, "mean_difference": 1.04, "mean_absolute_difference_as_percent_of_the_mean_size": 19.6, "mean_absolute_difference_in_changes_between_members_as_percent_of_their_mean_size": 35.0}, "dielectric-dependent hybrid against r²SCAN+rVV10": {"on_each_member's_sign": {"agree": 5, "disagree": 0}, "on_each_pair's_order": {"agree": 9, "disagree": 1}, "mean_difference": 2.36, "mean_absolute_difference_as_percent_of_the_mean_size": 44.6, "mean_absolute_difference_in_changes_between_members_as_percent_of_their_mean_size": 46.3}}}]}